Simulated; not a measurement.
{"formula": "Ca2La2MgTi3O12", "space_group": "P1", "property": "Pockels effect", "method": {"name": "r²SCAN perturbation theory for χ⁽²⁾, the Raman tensors, the Born charges and the vibrations at Γ, in a clamped cell at 0 K and at low optical frequency", "program": "The DFT code, with our own scripts for combining those by Veithen, Gonze and Ghosez's formula", "known_error": "In our tests on ten bulk crystals with gaps over 1.5 eV in r²SCAN, a main entry was typically 16% from the measured one and 0.6 to 1.3 times it, but three or four times off against films of AlN and GaN, and other entries were rougher."}, "notes": ["r is in Voigt's notation, with x, y and z along a, b and c. Symmetry gives the entries that aren't listed, and all change sign in the inverted crystal.", "Each largest value is over all polarisations of the light and directions of the field. The field's sense, which isn't given, is the one that makes r positive, and its parts' signs follow that.", "A field E changes the refractive index n by −n³rE/2.", "The electrons' and the ions' parts are given for the six largest entries only.", "The remaining notes are on the crystal's structure and ground state.", "The gap in r²SCAN is typically 20 to 30% too narrow, by our tests."], "caution": "The crystal's structure or ground state is in some doubt; see the notes after the results.", "values": {"largest_r_pm_per_V": 53.8, "largest_n3r_pm_per_V": 616, "largest_n3r_over_the_permittivity_along_the_field_pm_per_V": 5.75, "of_the_largest_r": {"light_polarised": "at θ = 88° from z and φ = −5° from x", "field": "at θ = 89° from z and φ = 155° from x", "electrons_part_pm_per_V": 0.77, "ions_part_pm_per_V": 53.0, "clamped_permittivity_along_the_field": 165.0, "vibrations_that_give_most": [{"frequency_cm-1": 74, "part_pm_per_V": 38.7, "kinetic_energy": "39% on Ti, 35% on La and 24% on O"}]}, "of_the_largest_n3r_over_the_permittivity": {"light_polarised": "at θ = 89° from z and φ = −173° from x", "field": "at θ = 89° from z and φ = 25° from x", "refractive_index": 2.25, "r_pm_per_V": 36.0, "electrons_part_pm_per_V": 0.86, "ions_part_pm_per_V": 35.1, "clamped_permittivity_along_the_field": 71.3, "vibrations_that_give_most": [{"frequency_cm-1": 74, "part_pm_per_V": 14.1, "kinetic_energy": "39% on Ti, 35% on La and 24% on O"}, {"frequency_cm-1": 146, "part_pm_per_V": 4.29, "kinetic_energy": "55% on O, 19% on Ti, 13% on Ca and 13% on La"}]}, "r_pm_per_V": {"r11": 48.9, "r12": -21.4, "r22": 16.0, "r62": 10.5, "r31": 10.2, "r42": 4.54, "r41": -3.12, "r21": 2.92, "r53": 2.83, "r33": 2.38, "r23": 2.15, "r32": -1.88, "r43": 1.53, "r52": -1.49, "r13": -0.87, "r61": -0.41, "r63": -0.4, "r51": 0.32}, "electrons_parts_pm_per_V": {"r11": 0.91, "r12": 0.07, "r22": 0.42, "r62": -0.01, "r31": 0.15, "r42": 0.25}, "ions_parts_pm_per_V": {"r11": 47.9, "r12": -21.5, "r22": 15.6, "r62": 10.5, "r31": 10.0, "r42": 4.29}, "refractive_indices_for_light_polarised": {"at θ = 51° from z and φ = 70° from x": 2.237, "at θ = 63° from z and φ = −176° from x": 2.25, "at θ = 51° from z and φ = −61° from x": 2.273}}, "structure": {"cell": {"a": 5.471, "b": 5.535, "c": 7.757, "alpha": 89.87, "beta": 89.9, "gamma": 89.79}, "sites": [["Ca", "1a", 0, 0, 0], ["Ca", "1a", 0.496, 0.4152, 0.4827], ["La", "1a", 0.0098, 0.9339, 0.4813], ["La", "1a", 0.5153, 0.4963, 0.0036], ["Mg", "1a", 0.505, 0.9598, 0.2416], ["Ti", "1a", 0.0053, 0.4599, 0.244], ["Ti", "1a", 0.0151, 0.4632, 0.7406], ["Ti", "1a", 0.5139, 0.9675, 0.7452], ["O", "1a", 0.0736, 0.4408, 0.9878], ["O", "1a", 0.2115, 0.1801, 0.2764], ["O", "1a", 0.2186, 0.1783, 0.7038], ["O", "1a", 0.2862, 0.6606, 0.2832], ["O", "1a", 0.2864, 0.6674, 0.6991], ["O", "1a", 0.4233, 0.94, 0.981], ["O", "1a", 0.5734, 0.9784, 0.5029], ["O", "1a", 0.7216, 0.2417, 0.7828], ["O", "1a", 0.7271, 0.2529, 0.2081], ["O", "1a", 0.7921, 0.7446, 0.7837], ["O", "1a", 0.8045, 0.7418, 0.2008], ["O", "1a", 0.9239, 0.4716, 0.4962]], "relaxed_in": "r²SCAN", "starting_structure": "a calculated one from the Materials Project"}, "ground_state": {"method": "r²SCAN", "program": "dft", "energy_above_hull_meV_per_atom": 14, "magnetic_order": "none"}, "notes_on_the_results": {"notes": ["The electrons' response keeps r²SCAN's own gap, which is about 2.7 eV on its k-mesh, though a mesh can miss the band edges. The cell is clamped, as above its acoustic resonances, so the part that a piezoelectric strain adds is left out.", "The product n³r is largest for about the same light and field as r.", "The remaining notes are on the crystal's structure and ground state.", "Learned potentials relaxed some other structures of this formula and put them higher, and DFT didn't calculate them, so one may still be lower."]}, "run_times": {"this_property": ["r²SCAN DFPT Raman tensors and χ⁽²⁾ with their ground state (20 atoms, 60 k-points, further k-points of its own for the field's response): 4.1 min on 16 vCPUs (Intel Xeon).", "r²SCAN DFPT Γ-point phonons, permittivity and Born charges with their ground state (20 atoms, 64 k-points, further k-points of its own for the field's response): 2.1 min on 16 vCPUs (Intel Xeon).", "Together these used 99 vCPU-minutes."]}}